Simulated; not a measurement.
{"formula": "C9H9NO3", "space_group": "P-1", "property": "Bader charges", "method": {"name": "r²SCAN+rVV10, with Bader's analysis of the density", "program": "our DFT code", "known_error": "In our tests on over 100 crystals, our DFT code's and VASP's mean charges of an element differed by 0.01 e in the median, and by about 0.3 e at most, in perchlorates, where our DFT code's match a calculation with all the electrons."}, "notes": ["Sites are numbered by element in the order of the structure's list, and are given only where an element's atoms differ by 0.05 e or more.", "A Bader charge is not an oxidation state: in a salt it's usually smaller, and in an alloy it also counts how the atoms share the space.", "Our own script averages the atoms' charges, and gives any maximum of the density on a bond between two like atoms of a non-metal or metalloid to those atoms."], "caution": "The crystal's structure or ground state is in some doubt; see the notes after the results.", "structure": {"cell": {"a": 5.546, "b": 8.226, "c": 9.309, "alpha": 105.48, "beta": 90.8, "gamma": 98.91}, "sites": [["C", "2i", 0.0114, 0.3532, 0.1948], ["C", "2i", 0.0716, 0.1879, 0.9429], ["C", "2i", 0.1371, 0.7611, 0.109], ["C", "2i", 0.1406, 0.2466, 0.0961], ["C", "2i", 0.1814, 0.0188, 0.697], ["C", "2i", 0.1939, 0.5967, 0.8591], ["C", "2i", 0.214, 0.0783, 0.8471], ["C", "2i", 0.2661, 0.4286, 0.618], ["C", "2i", 0.2673, 0.6558, 0.0118], ["H", "2i", 0.0428, 0.0448, 0.6275], ["H", "2i", 0.0714, 0.397, 0.3118], ["H", "2i", 0.0798, 0.3572, 0.5986], ["H", "2i", 0.1979, 0.8055, 0.2261], ["H", "2i", 0.2831, 0.5347, 0.5667], ["H", "2i", 0.2987, 0.2071, 0.1381], ["H", "2i", 0.3618, 0.0383, 0.8998], ["H", "2i", 0.3947, 0.3436, 0.5724], ["H", "2i", 0.4256, 0.6153, 0.0522], ["O", "2i", 0.2811, 0.848, 0.4794], ["O", "2i", 0.3312, 0.4921, 0.7745], ["O", "2i", 0.5035, 0.1372, 0.3195], ["N", "2i", 0.3293, 0.9052, 0.6167]], "relaxed_in": "r²SCAN+rVV10", "starting_structure": "a measured one from the Crystallography Open Database"}, "values": {"mean_charges_e": {"C": 0.14, "H": 0.08, "O": -0.75, "N": 0.25}, "charges_of_unlike_sites_e": {"C1": -0.01, "C2": 0.02, "C3": -0.03, "C4": -0.02, "C5": 0.31, "C6": 0.55, "C7": 0.01, "C8": 0.42, "C9": -0.01, "H1": 0.13, "H2": 0.06, "H3": 0.06, "H4": 0.09, "H5": 0.04, "H6": 0.1, "H7": 0.1, "H8": 0.09, "H9": 0.09, "O1": -0.55, "O2": -1.15, "O3": -0.53}, "mean_basin_volumes_Å3": {"C": 10.1, "H": 6.1, "O": 15.7, "N": 7.3}}, "ground_state": {"method": "r²SCAN+rVV10", "program": "our DFT code", "energy_above_hull_meV_per_atom": 374, "magnetic_order": "none"}, "notes_on_the_results": {"notes": ["The remaining notes are on the crystal's structure and ground state.", "Its volume ends 5% smaller than in the measured structure from which it began. The calculation leaves out thermal and zero-point expansion.", "In our tests on crystals of molecules, so narrow a gap in r²SCAN+rVV10 was typically 25 to 40% narrower than HSE06's, which may itself be too narrow."]}, "run_times": {"this_property": ["Our DFT code, r²SCAN+rVV10 single point with Bader charges (44 atoms, 96 k-points): 26 s on 16 vCPUs (AMD EPYC)."]}}